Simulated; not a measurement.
{"formula": "Rh4Sb3Te5", "space_group": "R3", "property": "plasma frequency and Fermi velocity", "method": {"name": "r²SCAN", "program": "The DFT code and BoltzTraP2 26.3.1", "known_error": "In our tests on 28 metals, its plasma frequencies missed the measured ones by 13% in the median and were mostly too high, most of all in the magnets Fe and FeSn, at 1.7 and 2.6 times the measured."}, "notes": ["BoltzTraP2 interpolated the bands from 148 irreducible k-points. The sums over the Fermi surface are at 300 K, without spin–orbit coupling. The plasma frequency is Drude's, unscreened. All electrons are taken to have one mean free path λ, which isn't calculated. Correlations that make electrons heavier are left out."], "values": {"plasma_frequency_eV": 2.24, "rms_fermi_velocity_1e5_m_per_s": 3.39, "resistivity_times_mean_free_path_1e-16_ohm_m2": 34.1, "lowest_plasma_frequency_eV": 1.88, "highest_plasma_frequency_eV": 2.39, "resistivity_times_mean_free_path_along_best_axis_1e-16_ohm_m2": 30.7, "resistivity_times_mean_free_path_along_worst_axis_1e-16_ohm_m2": 43.7}, "structure": {"cell": {"a": 9.132, "c": 11.203}, "sites": [["Rh", "3a", 0, 0, 0], ["Rh", "9b", 0.0015, 0.4981, 0.9975], ["Sb", "9b", 0.0031, 0.2496, 0.122], ["Te", "3a", 0, 0, 0.3685], ["Te", "3a", 0, 0, 0.6275], ["Te", "9b", 0.0846, 0.6683, 0.5405]], "relaxed_in": "r²SCAN", "starting_structure": "a calculated one, made by putting other elements into a structure from the Materials Project or the Crystallography Open Database and relaxing it with the learned potential PET-OMat"}, "ground_state": {"method": "r²SCAN", "program": "dft", "energy_above_hull_meV_per_atom": 15, "magnetic_order": "none"}, "notes_on_the_results": {"notes": ["The plasma frequency is 2.39 eV in the ab plane and 1.88 along c, with a root mean square of 2.24. On their own k-mesh, these sums have 0.37 states per eV and atom at the Fermi level.", "The resistivity times λ is 30.7 × 10⁻¹⁶ Ω m² in the ab plane and 43.7 along c, with a harmonic mean of 34.1."]}, "run_times": {"this_property": ["r²SCAN single point with band energies, 3 runs (12 atoms, 196 k-points): from 15 s (bands at 46 k-points) to 46 s (bands at 320 k-points) on 16 vCPUs (AMD EPYC), summing to 83 s.", "BoltzTraP2, band interpolation and Boltzmann transport, 2 runs (12 atoms, 4 bands): 3 s (148 irreducible k-points) and 4 s (46 irreducible k-points) on 4 vCPUs (AMD EPYC).", "Together these used 23 vCPU-minutes."]}}